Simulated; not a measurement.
{"formula": "Au7In2SnSb2", "space_group": "C2/m", "property": "plasma frequency and Fermi velocity", "method": {"name": "r²SCAN", "program": "The DFT code and BoltzTraP2 26.3.1", "known_error": "In our tests on 28 metals, its plasma frequencies missed the measured ones by 13% in the median and were mostly too high, most of all in the magnets Fe and FeSn, at 1.7 and 2.6 times the measured."}, "notes": ["BoltzTraP2 interpolated the bands from 4730 irreducible k-points. The sums over the Fermi surface are at 300 K, without spin–orbit coupling. The plasma frequency is Drude's, unscreened. All electrons are taken to have one mean free path λ, which isn't calculated. Correlations that make electrons heavier are left out."], "structure": {"cell": {"a": 6.075, "b": 5.618, "c": 16.135, "beta": 94.81}, "sites": [["Au", "2a", 0, 0, 0], ["Au", "4i", 0.111, 0, 0.423], ["Au", "8j", 0.2144, 0.2497, 0.8588], ["In", "4i", 0.0622, 0, 0.2577], ["Sn", "2b", 0, 0.5, 0], ["Sb", "4i", 0.3828, 0, 0.5763]], "relaxed_in": "r²SCAN", "starting_structure": "a calculated one from the Alexandria database"}, "values": {"plasma_frequency_eV": 5.27, "rms_fermi_velocity_1e5_m_per_s": 8.74, "resistivity_times_mean_free_path_1e-16_ohm_m2": 16.6, "lowest_plasma_frequency_eV": 2.81, "highest_plasma_frequency_eV": 6.31, "resistivity_times_mean_free_path_along_best_axis_1e-16_ohm_m2": 12.2, "resistivity_times_mean_free_path_along_worst_axis_1e-16_ohm_m2": 47.8}, "ground_state": {"method": "r²SCAN", "program": "dft", "energy_above_hull_meV_per_atom": 104, "magnetic_order": "none"}, "notes_on_the_results": {"notes": ["The plasma frequency is 6.31 eV along b, 5.98 at 2° from a and 2.81 at 2° from the normal to the ab plane, with a root mean square of 5.27. On their own k-mesh, these sums have 0.32 states per eV and atom at the Fermi level.", "The resistivity times λ is 12.2 × 10⁻¹⁶ Ω m² along b, 12.8 at 2° from a and 47.8 at 2° from the normal to the ab plane, with a harmonic mean of 16.6."]}, "run_times": {"this_property": ["r²SCAN single point with band energies, 15 runs (12 atoms, 192 k-points): from 16 s (bands at 86 k-points) to 74 s (bands at 801 k-points) on 16 vCPUs, summing to 13 min.", "BoltzTraP2, band interpolation and Boltzmann transport, 4 runs (12 atoms): from 8 s (8 bands, 86 irreducible k-points) to 17 s (9 bands, 1,602 irreducible k-points) on 4 vCPUs (Intel Xeon), summing to 45 s.", "BoltzTraP2, band interpolation and Boltzmann transport (12 atoms, 9 bands, 4,730 irreducible k-points): 44 s on 32 vCPUs (AMD EPYC).", "Together these used 3.8 vCPU-hours."]}}